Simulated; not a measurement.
{"formula": "La3MnPd12", "space_group": "P4/mmm", "property": "relaxed structure and formation energy", "method": {"name": "r²SCAN", "program": "dft", "known_error": "On magnetic metals in our tests, it missed measured formation enthalpies by 0.08 eV per atom and volumes by 2% on average. Its competing phases and elements may have used any of our builds. Put on one zero, their energies agreed within 0.13 meV per atom in nine of ten, but about one magnetic run in fifty ended in another state."}, "notes": ["A learned potential took the relaxation's first steps, and DFT finished it. No distortion of lower symmetry was looked for, except any that an order of spins or orbitals brings, so the crystal may be unstable against one.", "The hull is built from a list of measured and predicted phases of these elements, in the same method. Most of those were relaxed by a learned potential and then loosely by DFT, which in a few left the potential's cell as it was.", "In our tests the cohesive energies of 22 transition metals missed by 0.4 eV per atom on average, and a compound carries its elements' errors in proportion.", "The states at the Fermi level are averaged over about 0.1 eV.", "A label such as La1 counts that element's sites, in the structure's order.", "Our list of phases has no other structure of this formula, so none was compared.", "r²SCAN can give a metal moments that are too large, or that the real one lacks, and can choose the wrong order."], "caution": "Some of these results are doubtful; see the notes after them.", "values": {"formation_energy_eV_per_atom": -0.685, "energy_above_hull_meV_per_atom": 24, "cohesive_energy_eV_per_atom": 4.7, "band_gap_eV": 0.0, "states_at_fermi_level_per_eV_per_atom": 0.43, "unenhanced_sommerfeld_coefficient_mJ_per_K2_per_mol_of_atoms": 1.01, "density_g_per_cm3": 10.28, "volume_Å3_per_atom": 17.66, "magnetic_order": "antiferromagnetic", "kind_of_order_is_decided_in_this_method": true, "net_moment_μB_per_formula_unit": 0.0, "dimensions_of_bonding": 3, "is_polar": false, "nearest_neighbours_Å": {"Mn–Pd": 2.74, "Pd–Pd": 2.74, "La–Pd": 2.95}, "neighbours": {"La1 and La2": "12 Pd at 2.95 to 3.00 Å [cuboctahedron]", "Mn": "12 Pd (8 at 2.74 and 4 at 2.95 Å) [cuboctahedron]", "Pd1 and Pd3": "4 La at 2.95 Å and 8 Pd at 2.96 to 2.98 Å [cuboctahedron]", "Pd2": "8 Pd at 2.74 Å and 4 Mn at 2.95 Å [cuboctahedron]", "Pd4": "8 Pd (4 at 2.95 and 4 at 2.96 Å) and 4 La (2 at 2.96 and 2 at 3.00 Å) [cuboctahedron]", "Pd5": "2 Mn at 2.74 Å, 8 Pd (2 at 2.74, 4 at 2.95 and 2 at 2.98 Å) and 2 La at 2.95 Å [cuboctahedron]"}, "shortest_distances_of_other_pairs_Å": {"La–Mn": 3.86}, "lowest_mixture_of_other_formulas": [{"formula": "LaPd3", "space_group": "Pm-3m", "share_of_atoms": 0.625, "formation_energy_eV_per_atom": -0.82, "structure_is_from": "the Materials Project"}, {"formula": "LaPd5", "space_group": "P6/mmm", "share_of_atoms": 0.188, "formation_energy_eV_per_atom": -0.594, "structure_is_from": "the Materials Project"}, {"formula": "MnPd2", "space_group": "Pnma", "share_of_atoms": 0.188, "formation_energy_eV_per_atom": -0.454, "structure_is_from": "the Materials Project"}], "energy_above_that_mixture_meV_per_atom": 24}, "structure": {"cell": {"a": 4.172, "c": 16.229}, "sites": [["La", "1a", 0, 0, 0], ["La", "2g", 0, 0, 0.2621], ["Mn", "1b", 0, 0, 0.5], ["Pd", "1c", 0.5, 0.5, 0], ["Pd", "1d", 0.5, 0.5, 0.5], ["Pd", "2h", 0.5, 0.5, 0.259], ["Pd", "4i", 0, 0.5, 0.1296], ["Pd", "4i", 0, 0.5, 0.3902]], "relaxed_in": "r²SCAN", "before_relaxation": {"source": "a calculated one from the Alexandria database", "space_group": "P4/mmm", "cell": {"a": 4.188, "c": 16.401}, "sites": [["La", "1a", 0, 0, 0], ["La", "2g", 0, 0, 0.2614], ["Mn", "1b", 0, 0, 0.5], ["Pd", "1c", 0.5, 0.5, 0], ["Pd", "1d", 0.5, 0.5, 0.5], ["Pd", "2h", 0.5, 0.5, 0.2594], ["Pd", "4i", 0, 0.5, 0.1297], ["Pd", "4i", 0, 0.5, 0.3904]]}}, "notes_on_the_results": {"notes": ["The formation energy is relative to double hcp La, antiferromagnetic δ-Mn (lower in r²SCAN than its usual form) and fcc Pd (ferromagnetic in r²SCAN, unlike the real metal; the moments lower that metal by about 10 meV per Pd atom).", "The relaxed crystal is itself among the listed phases, one from Alexandria.", "A non-collinear magnetic order, of which none was calculated, is likely to be lower."]}, "run_times": {"relaxation_and_ground_state": ["The learned potential PET-OMat, first guess at the structure, which DFT may not use (16 atoms): 8 s on 4 vCPUs (AMD EPYC).", "r²SCAN single point, 2 runs (16 atoms, spin-polarised): 13 s (32 k-points) and 19 s (144 k-points, light settings) on 4 vCPUs.", "r²SCAN single point, 9 runs (spin-polarised): from 15 s (32 atoms, 72 k-points, light settings) to 4.4 min (64 atoms, 108 k-points, light settings) on 16 vCPUs, summing to 9.3 min.", "r²SCAN relaxation, 2 runs (16 atoms, spin-polarised): 17 s (243 k-points, 4 steps) and 63 s (288 k-points, 5 steps) on 16 vCPUs.", "r²SCAN single point with band energies (32 atoms, 144 k-points, bands at 108 k-points, spin-polarised): 1.8 min on 16 vCPUs (AMD EPYC).", "Together these used 3.4 vCPU-hours."]}}